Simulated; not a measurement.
{"formula": "Rb2CeSnS4", "space_group": "P2/m", "property": "electric field gradients and quadrupole couplings", "method": {"name": "r²SCAN+rVV10", "program": "dft", "known_error": "In our tests on 74 crystals, 83 quadrupole couplings of various elements lay typically 10% from the measured ones, and within 25% four times in five, though small ones can be far off."}, "notes": ["The gradients are for atoms at rest. Vzz is the tensor's principal value of largest size. A coupling is the size of eQVzz/h, for the isotope's tabulated quadrupole moment Q (Stone, IAEA, INDC(NDS)-0833, 2021). A site's number counts its element's sites in the structure's order.", "Spin–orbit coupling is left out, which can move the gradients at and beside Ce and Sn. In our tests it moved some heavy elements' by next to nothing, and Bi's in Bi₂Se₃ by over half.", "The remaining notes are on the crystal's structure and ground state.", "r²SCAN leaves the 4f electron of trivalent Ce at the Fermi level, which can make an insulator a metal. A partly filled 4f shell has several states in r²SCAN, and a calculation can end in one that is up to 0.1 eV per atom above the lowest.", "The ground state's two gaps alone don't show whether spin–orbit coupling has inverted the bands.", "With spin–orbit coupling a gap in r²SCAN+rVV10 is usually too narrow, unless the bands are inverted, so it needn't be nearer the real one than the gap without."], "caution": "Some of these results are doubtful; see the notes after them.", "structure": {"cell": {"a": 7.29, "b": 4.16, "c": 7.836, "beta": 107.29}, "sites": [["Rb", "1a", 0, 0, 0], ["Rb", "1e", 0.5, 0.5, 0], ["Ce", "1f", 0, 0.5, 0.5], ["Sn", "1g", 0.5, 0, 0.5], ["S", "2m", 0.2222, 0, 0.6938], ["S", "2n", 0.2516, 0.5, 0.3057]], "relaxed_in": "r²SCAN+rVV10", "starting_structure": "a calculated one from the Alexandria database"}, "values": {"sites": {"Rb1": {"Vzz_1e21_V_per_m2": -6.24, "asymmetry": 0.17, "Vzz_axis": "at 44° to its shortest bond (to S)", "isotope": "87Rb", "quadrupole_coupling_size_MHz": 20.1, "highest_NQR_line_MHz": 10.1}, "Rb2": {"Vzz_1e21_V_per_m2": -5.0, "asymmetry": 0.26, "Vzz_axis": "at 45° to its shortest bond (to S)", "isotope": "87Rb", "quadrupole_coupling_size_MHz": 16.2, "highest_NQR_line_MHz": 8.17}, "Ce": {"Vzz_1e21_V_per_m2": null}, "Sn": {"Vzz_1e21_V_per_m2": 1.25, "asymmetry": 0.68}, "S1": {"Vzz_1e21_V_per_m2": 3.57, "asymmetry": 0.03, "isotope": "33S", "quadrupole_coupling_size_MHz": 5.98, "highest_NQR_line_MHz": 2.99}, "S2": {"Vzz_1e21_V_per_m2": -4.32, "asymmetry": 0.05, "isotope": "33S", "quadrupole_coupling_size_MHz": 7.25, "highest_NQR_line_MHz": 3.63}}}, "ground_state": {"method": "r²SCAN+rVV10", "program": "dft", "energy_above_hull_meV_per_atom": 63, "magnetic_order": "none"}, "notes_on_the_results": {"notes": ["In 10²¹ V/m², Vzz comes out as +11.3 (asymmetry 0.81) at Ce. That isn't given as a value, since the f shell may be partly filled, and this calculation can't be relied on for which of its orbitals are filled.", "Where the asymmetry is near 1, Vzz's sign and axis say little.", "The remaining notes are on the crystal's structure and ground state.", "In r²SCAN+rVV10, a gap as narrow as this crystal's is often half the real one, or less.", "Its Ce comes out tetravalent, with no moment, which is doubtful in a compound without N, O, F or Cl: in our tests Ce was trivalent in all 30 such compounds that had a gap and a measured structure, though most of their formulas ask for that. So the real crystal, if it exists, may have moments on Ce, and then a narrower gap or none, whatever the method's usual error."]}, "run_times": {"this_property": ["r²SCAN+rVV10 single point with electric field gradients (8 atoms, 168 k-points): 70 s on 4 vCPUs (Intel Xeon)."]}}